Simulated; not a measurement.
{"series": "The inclusion of four hexagonally stacked layers on (1 1 1) in diamond-cubic crystals", "what_changes": "the crystal", "about": "These values are gathered from the members' own records, and the series may have further members that aren't given here. A pair of members is compared in the methods that have both. The methods disagree on it if two put it in opposite orders, each by more than any stated margin, and it's otherwise too close to tell if one is within that margin. Signs are counted likewise. A percentage is null where the mean size is within the margin. Agreement between methods doesn't show that they're right.", "quantities": [{"quantity": "the fault's energy, in mJ/m²", "methods_and_checks": ["r²SCAN relaxed a member in the DFT code, with plane waves and PAW, and any other functional is a single point on that structure, scaled to its own volume but for HSE06 and TASK. Against measured intrinsic, I2 and single Shockley faults in 20 semiconductors, the median error was 10% (6 mJ/m²) in r²SCAN, 11% in HSE06, 18% in PBEsol and 29% in LDA. r²SCAN missed by a factor of 1.7 to 4.6 in ZnO, where it was low, and in GaN, InN, BeO, ZnS and ZnSe, where it was high. Other stackings' energies weren't checked."], "members": [{"member": "C", "r2SCAN": 637.0, "HSE06": 671.0, "PBEsol": 548.0, "LDA": 587.0}, {"member": "Si", "r2SCAN": 122.0, "HSE06": 117.0, "PBEsol": 84.9, "LDA": 89.1}, {"member": "Ge", "r2SCAN": 161.0, "HSE06": 144.0, "PBEsol": 146.0, "LDA": 151.0}], "agreement": {"margin": 2.0, "all methods": {"on_each_member's_sign": {"agree": 3, "disagree": 0}, "on_each_pair's_order": {"agree": 3, "disagree": 0}}, "HSE06 against r2SCAN": {"on_each_member's_sign": {"agree": 3, "disagree": 0}, "on_each_pair's_order": {"agree": 3, "disagree": 0}, "mean_difference": 4.0, "mean_absolute_difference_as_percent_of_the_mean_size": 6.1, "mean_absolute_difference_in_changes_between_members_as_percent_of_their_mean_size": 9.9}, "PBEsol against r2SCAN": {"on_each_member's_sign": {"agree": 3, "disagree": 0}, "on_each_pair's_order": {"agree": 3, "disagree": 0}, "mean_difference": -47.0, "mean_absolute_difference_as_percent_of_the_mean_size": 15.3, "mean_absolute_difference_in_changes_between_members_as_percent_of_their_mean_size": 14.4}, "LDA against r2SCAN": {"on_each_member's_sign": {"agree": 3, "disagree": 0}, "on_each_pair's_order": {"agree": 3, "disagree": 0}, "mean_difference": -31.0, "mean_absolute_difference_as_percent_of_the_mean_size": 10.1, "mean_absolute_difference_in_changes_between_members_as_percent_of_their_mean_size": 7.8}}}, {"quantity": "the narrowing of the gap in the repeated cell, in eV", "methods_and_checks": ["Repeating the fault confines an edge that it doesn't bind, which lessens a narrowing or makes it negative. A lone fault has no such part. r²SCAN relaxed a member in the DFT code, with plane waves and PAW, and any other functional is a single point on that structure, scaled to its own volume but for HSE06 and TASK. Against 12 measured falls of an exciton's energy at stacking faults, HSE06's narrowing had a median error of 23% (0.03 eV). It was within 15% for six of seven faults in 4H-SiC and 78% too large for the (4,1) fault, and 31 to 52% too small in GaN, ZnO and GaAs. Other boundaries' levels weren't checked. Cells half as long again moved five narrowings by 0.02 eV (14%) on average, and more than doubled 3C-SiC's, which is polar."], "members": [{"member": "C", "HSE06": 0.075, "r2SCAN": 0.075, "TASK": 0.078}, {"member": "Si", "HSE06": 0.1, "r2SCAN": 0.093, "TASK": 0.088}, {"member": "Ge", "HSE06": 0.258, "r2SCAN": 0.166, "TASK": 0.229}], "agreement": {"margin": 0.01, "all methods": {"on_each_member's_sign": {"agree": 3, "disagree": 0}, "on_each_pair's_order": {"agree": 2, "disagree": 0, "too_close_to_tell": 1}}, "r2SCAN against HSE06": {"on_each_member's_sign": {"agree": 3, "disagree": 0}, "on_each_pair's_order": {"agree": 3, "disagree": 0}, "mean_difference": -0.033, "mean_absolute_difference_as_percent_of_the_mean_size": 22.9, "mean_absolute_difference_in_changes_between_members_as_percent_of_their_mean_size": 50.3}, "TASK against HSE06": {"on_each_member's_sign": {"agree": 3, "disagree": 0}, "on_each_pair's_order": {"agree": 2, "disagree": 0, "too_close_to_tell": 1}, "mean_difference": -0.0127, "mean_absolute_difference_as_percent_of_the_mean_size": 10.2, "mean_absolute_difference_in_changes_between_members_as_percent_of_their_mean_size": 17.5}}}]}